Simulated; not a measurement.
{"formula": "BaIn2As2", "space_group": "P2/m", "property": "surface energy and band edges", "of": {"face": "(0 0 1)", "terminations": ["Ba, with In at 0.12 Å beneath it as cut", "In, with As at 0.42 Å beneath it as cut"]}, "method": {"name": "r²SCAN+rVV10 on a slab, with HSE06 for the band edges that are marked so", "program": "dft", "known_error": "In our tests on ten faces, ionisation energies were on average 0.4 eV off in HSE06 and 0.8 in r²SCAN, and up to 1.1 and 1.7 too low (MgO), and seven faces' affinities 0.3 and 0.4 eV off on average, and up to 0.9 and 1.2; the surface energy is untested."}, "notes": ["The cut breaks 4.5 Ba–As (3.21 to 3.39 Å) and 4.5 In–As (2.74 to 2.76 Å) bonds per nm², for the two new faces together.", "The slab's two sides differ, so its energy and stress are their means, and any pair of numbers is in the order of the terminations.", "The slab is bare and stoichiometric. A learned potential (PET-OMat) chose its cut and starting positions, from which r²SCAN+rVV10 relaxed it, with its middle held. A reconstruction may have been missed."], "caution": "The crystal's structure or ground state is in some doubt; see the notes after the results.", "structure": {"cell": {"a": 10.304, "b": 4.31, "c": 13.369, "beta": 95.61}, "sites": [["Ba", "1a", 0, 0, 0], ["Ba", "1g", 0.5, 0, 0.5], ["Ba", "2n", 0.1855, 0.5, 0.2859], ["In", "2m", 0.1157, 0, 0.569], ["In", "2m", 0.3936, 0, 0.0582], ["In", "2n", 0.2023, 0.5, 0.833], ["In", "2n", 0.4125, 0.5, 0.7231], ["As", "2m", 0.0558, 0, 0.7639], ["As", "2m", 0.4274, 0, 0.2611], ["As", "2n", 0.2333, 0.5, 0.0347], ["As", "2n", 0.2702, 0.5, 0.5376]], "relaxed_in": "r²SCAN+rVV10", "starting_structure": "a calculated one from the Open Quantum Materials Database", "slab": {"atoms": 40, "thickness_A": 26.6, "surface_cell": {"a": 4.31, "b": 10.3, "gamma": 90.0}}}, "values": {"mean_surface_energy_J_per_m2": 0.56, "ionisation_energy_eV": [3.39, 3.63], "electron_affinity_eV": [2.91, 3.16], "ionisation_energy_hse06_eV": [3.47, 3.7], "electron_affinity_hse06_eV": [2.78, 3.01], "mean_tensile_surface_stress_averaged_over_directions_N_per_m": -0.1, "outer_atoms_move_out_from_slab_middle_A": [{"Ba": -0.2}, {"In": -0.57}]}, "ground_state": {"method": "r²SCAN+rVV10", "program": "dft", "energy_above_hull_meV_per_atom": 0, "magnetic_order": "none"}, "notes_on_the_results": {"notes": ["Another cut of this face gives 0.58 J/m², as the mean of its two sides.", "The remaining notes are on the crystal's structure and ground state.", "In r²SCAN+rVV10, a gap as narrow as this crystal's is often half the real one, or less."]}, "run_times": {"this_property": ["The learned potential PET-OMat, first guess at the structure, which DFT may not use (20 atoms): 8 s on 4 vCPUs (AMD EPYC).", "The learned potential PET-OMat, screening and relaxations of candidate slabs, 3 runs (at most 128 atoms): from 50 s (1 face) to 12 min (14 faces) on 16 vCPUs, summing to 13 min.", "r²SCAN+rVV10 single point, 19 runs: from 14 s (20 atoms, 63 k-points) to 4.0 min (120 atoms, 8 k-points, cell with vacuum) on 16 vCPUs (AMD EPYC), summing to 19 min.", "r²SCAN+rVV10 single point, 2 runs (20 atoms, 8 k-points, cell with vacuum): 41 to 43 s each on 4 vCPUs (AMD EPYC).", "r²SCAN+rVV10 relaxation in a fixed cell, 10 runs (cell with vacuum): from 25 s (20 atoms, 18 k-points, 5 steps) to 3.2 min (120 atoms, 6 k-points, 5 steps) on 16 vCPUs (AMD EPYC), summing to 15 min.", "r²SCAN+rVV10 single point with band energies, 7 runs: from 8 s (20 atoms, 30 k-points, bands at 1 k-point) to 6.4 min (120 atoms, 9 k-points, bands at 14 k-points, cell with vacuum) on 16 vCPUs (AMD EPYC), summing to 19 min.", "HSE06 single point with band energies (20 atoms, 30 k-points, bands at 3 k-points): 54 s on 32 vCPUs (AMD EPYC).", "HSE06 single point, 5 runs (cell with vacuum): from 71 s (20 atoms, 8 k-points) to 10 min (80 atoms, 4 k-points) on 16 vCPUs (AMD EPYC), summing to 18 min.", "Together these used 23 vCPU-hours.", "These runs were for 5 cuts of its faces together."]}}